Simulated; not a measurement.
{"formula": "Ca3Ga3TaSi2O14", "space_group": "P321", "property": "the electronic and static permittivities, Born charges and optical vibrations at Γ", "method": {"name": "the dielectric response, starting from the crystal as relaxed in LDA", "program": "our DFT code", "run_in": "LDA", "as_run": ["Our DFT code calculated the response to a field and the vibrations at Γ by perturbation theory in LDA, for the relaxed crystal."], "by_quantity": ["birefringence: LDA, of the electrons alone, at long wavelengths; in size", "refractive index: LDA, of the electrons alone, at long wavelengths"], "in_general": "Perturbation theory gives the electronic permittivity and, except in most magnets, the Born charges. Where it can't take the ground state's functional, another stands in. Harmonic vibrations give the ions' part. Against measurements, r²SCAN's electronic permittivity was typically 5% off (HSE06's 2%), at worst 31% high or 66% low, and the top frequency 3%. Across 120 crystals, r²SCAN's static permittivity was typically 4% off below 20, and 21% above. Our DFT code gives the electrons' response and force constants. A repeat uses VASP. Our own scripts take slopes where runs give only forces or Berry phases, impose symmetry and sum rules, find the modes, and apply Gonze and Lee's formulas."}, "notes": ["Our DFT code calculated the response to a field and the vibrations at Γ by perturbation theory in LDA, for the relaxed crystal."], "caution": "Some of these results are doubtful; see the notes after them.", "structure": {"cell": {"a": 7.982, "c": 4.92}, "sites": [["Ca", "3e", 0.4243, 0, 0], ["Ga", "3f", 0.747, 0, 0.5], ["Ta", "1a", 0, 0, 0], ["Si", "2d", "1/3", "2/3", 0.5522], ["O", "2d", "1/3", "2/3", 0.228], ["O", "6g", 0.0799, 0.2258, 0.2381], ["O", "6g", 0.1539, 0.6791, 0.695]], "relaxed_in": "LDA", "starting_structure": "a measured one from the Crystallography Open Database"}, "values": {"electronic_permittivity": 3.56, "static_permittivity": null, "refractive_index": 1.887, "birefringence": 0.084, "lowest_optical_vibration_at_Γ_in_cm⁻¹": 30, "highest_vibration_at_Γ_without_the_longitudinal_shift_in_cm⁻¹": 991, "highest_vibration_at_Γ_with_the_longitudinal_shift_in_cm⁻¹": 1030}, "notes_on_the_results": {"notes": ["Electronic permittivity ε∞, with the ions held: 3.45 in the plane of a and b and 3.77 along c, with a mean of 3.56. Well below the gap and above the vibrations, the mean gives a refractive index of 1.887, and the birefringence is 0.084, with the higher index for a field along c.", "Born charges in e, as means over directions, with their range over an element's sites: Ca +2.50, Ga +2.98, Ta +5.69, Si +3.10, O −2.17 to −1.81.", "The static permittivity is too unsure to count as a result. A polar vibration, at 30 cm⁻¹, is too near zero to tell whether the crystal would distort, since for such a vibration a real frequency under 31 cm⁻¹ can't be told from an imaginary one. As calculated, the static permittivity would be 23.1 in the plane of a and b and 76.1 along c, with a mean of 40.7. The polar vibrations' mean frequency, weighted by what each adds and taken over inverse squares, is only roughly 39 cm⁻¹.", "Optical vibrations at Γ, without the longitudinal shift, run from 30 to 991 cm⁻¹, and number 66. The lowest one's kinetic energy is 77% O and 19% Ca, and the highest one's 57% O and 43% Si. With the field that a long polar wave brings, the highest frequency in any direction is 1030 cm⁻¹."], "on_the_method": {"caveats": ["The static permittivity is too unsure to count as a result. A polar vibration, at 30 cm⁻¹, is too near zero to tell whether the crystal would distort, since for such a vibration a real frequency under 31 cm⁻¹ can't be told from an imaginary one."]}}, "run_times": {"this_calculation": ["Our DFT code, LDA DFPT Γ-point phonons, permittivity and Born charges with their ground state (23 atoms, 36 k-points, 6×6×6 k-mesh for the field's response in a reduced basis): 4.3 min on 16 vCPUs (AMD EPYC)."]}}